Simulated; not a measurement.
{"formula": "Y6Pt2Te3S", "space_group": "C2/m", "property": "orbital make-up of the electronic states", "method": {"name": "r²SCAN+rVV10, with Löwdin's projections of the states", "program": "our DFT code", "known_error": "In our tests on 61 crystals, our DFT code and VASP agreed within 0.05 eV on a centre and 1 point on a share nine times in ten, but another choice of orbitals often changes a share by 10 to 60% of itself, and typically moves a centre by 0.1 eV, or by 0.3 for an early metal's d and 0.7 for a metal's p."}, "notes": ["Our DFT code projects the states on free atoms' orbitals, made orthogonal by Löwdin's method, and our own script averages over energy, so counts and shares are approximate.", "A shell's centre is the mean energy of the middle 80% of its filled states, over all its element's atoms, and its marks are the means around their 10% and 90% points. Its count includes its share of the bonds, so a formally empty shell has one too.", "Energies are from the Fermi level, and states are counted down to −12 eV, or −17 for Y 4d, Te 5s, Te 5p and S 3p. A shell may have gaps between its marks, so its centre is a mean and needn't be a level. Weight in a distant band can pull a mark far out, and the centre too.", "Densities of states are of both spins, and are converged to about 5%, except beside narrow peaks and in dips. Those at the Fermi level are averaged over about 0.1 eV, so beside a steep edge they take in its tail.", "The rest of the states lies in shells that aren't named, such as most elements' outer s, or in no orbital, as between the atoms. Most metals' empty p shells aren't projected on, so their neighbours' counts and shares take in part of that weight.", "The d shell of Y is wide enough to take in part of the neighbours' states, so its weight in the filled states and at the Fermi level can be too high.", "These states are calculated without spin–orbit coupling, which would split Pt 5d and Te 5p."], "structure": {"cell": {"a": 7.138, "b": 12.385, "c": 7.559, "beta": 108.23}, "sites": [["Y", "4i", 0.2304, 0, 0.2137], ["Y", "8j", 0.242, 0.3297, 0.2136], ["Pt", "4g", 0, 0.1673, 0], ["Te", "2c", 0, 0, 0.5], ["Te", "4h", 0, 0.3368, 0.5], ["S", "2b", 0, 0.5, 0]], "relaxed_in": "r²SCAN+rVV10", "starting_structure": "a calculated one from the Alexandria database"}, "values": {"filled_shells": {"Y 4d": {"electrons_per_atom": 2.0, "centre_eV": -3.01, "lower_mark_eV": -7.1, "upper_mark_eV": -0.3}, "Pt 5d": {"electrons_per_atom": 8.9, "centre_eV": -3.85, "lower_mark_eV": -4.4, "upper_mark_eV": -3.2}, "Te 5s": {"electrons_per_atom": 1.7, "centre_eV": -12.13, "lower_mark_eV": -12.5, "upper_mark_eV": -11.3}, "Te 5p": {"electrons_per_atom": 4.6, "centre_eV": -3.71, "lower_mark_eV": -5.1, "upper_mark_eV": -2.4}, "S 3p": {"electrons_per_atom": 4.8, "centre_eV": -4.86, "lower_mark_eV": -5.6, "upper_mark_eV": -3.6}}, "states_at_the_fermi_level_per_eV_per_atom": 0.49, "mean_states_per_eV_per_atom_in_ranges_from_the_fermi_level": {"−1.5 to 0 eV": 0.33, "−0.3 to 0 eV": 0.44, "0 to 0.3 eV": 0.67, "0 to 1.5 eV": 0.51}, "shares_at_the_fermi_level_percent": {"Y 4d": 71, "Te 5p": 5, "Pt 5d": 2, "S 3p": 1, "the rest": 21}, "states_at_the_fermi_level_per_eV_per_atom_of_its_element": {"Y 4d": 0.7, "Pt 5d": 0.061, "Te 5s": 0.006, "Te 5p": 0.1, "S 3p": 0.038}}, "ground_state": {"method": "r²SCAN+rVV10", "program": "our DFT code", "energy_above_hull_meV_per_atom": 40, "magnetic_order": "none"}, "notes_on_the_results": {"notes": ["Within 1.5 eV of the Fermi level the density of states, per eV and atom and averaged over about 0.1 eV, is highest (0.81) at +0.30 eV. It stays above half of that from −0.93 to +0.72 eV. Unaveraged, it is under 0.002, as in a gap or a very light band, from about −1.93 to −1.23 eV."]}, "run_times": {"this_property": ["Our DFT code, r²SCAN+rVV10 single point with density of states (12 atoms, 180 k-points, 1,089-point k-mesh for the density of states): 59 s on 16 vCPUs (AMD EPYC)."]}}